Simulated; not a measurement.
{"formula": "Zn2AsCl", "space_group": "I-42d", "property": "electric field gradients and quadrupole couplings", "method": {"name": "r²SCAN", "program": "dft", "known_error": "In our tests on 74 crystals, 83 quadrupole couplings of various elements lay typically 10% from the measured ones, and within 25% four times in five, though small ones can be far off."}, "notes": ["The gradients are for atoms at rest. Vzz is the tensor's principal value of largest size. A coupling is the size of eQVzz/h, for the isotope's tabulated quadrupole moment Q (Stone, IAEA, INDC(NDS)-0833, 2021).", "The remaining notes are on the crystal's structure and ground state.", "The gap in r²SCAN is typically 20 to 30% too narrow, by our tests."], "values": {"sites": {"Zn": {"Vzz_1e21_V_per_m2": -13.2, "asymmetry": 0.26, "isotope": "67Zn", "quadrupole_coupling_size_MHz": 38.9, "highest_NQR_line_MHz": 11.5}, "As": {"Vzz_1e21_V_per_m2": -0.25, "asymmetry": 0.0, "isotope": "75As", "quadrupole_coupling_size_MHz": 1.92, "highest_NQR_line_MHz": 0.958}, "Cl": {"Vzz_1e21_V_per_m2": 0.87, "asymmetry": 0.0, "Vzz_axis": "along c", "isotope": "35Cl", "quadrupole_coupling_size_MHz": 1.72, "highest_NQR_line_MHz": 0.861}}}, "structure": {"cell": {"a": 5.624, "c": 11.784}, "sites": [["Zn", "8d", 0.2109, 0.25, 0.125], ["As", "4a", 0, 0, 0], ["Cl", "4b", 0, 0, 0.5]], "relaxed_in": "r²SCAN", "starting_structure": "a calculated one from the Alexandria database"}, "ground_state": {"method": "r²SCAN", "program": "dft", "energy_above_hull_meV_per_atom": 36, "magnetic_order": "none"}, "notes_on_the_results": {"notes": ["By Löwdin's projections, Cl's p orbital along the axis of Vzz holds 1.89 electrons, and the two across it 1.90 each on average. These counts move charge from anions to cations, so they compare only between sites with like neighbours, and to about 0.03 electron. In our tests an imbalance of under 0.2 electron followed the gradient poorly."]}, "run_times": {"this_property": ["r²SCAN single point with electric field gradients (8 atoms, 200 k-points): 16 s on 4 vCPUs (Intel Xeon).", "r²SCAN single point (8 atoms, 200 k-points): 21 s on 4 vCPUs (Intel Xeon).", "Together these used 2.5 vCPU-minutes."]}}